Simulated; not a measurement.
{"formula": "Rb2SiCl6", "space_group": "Fm-3m", "property": "relaxed structure and formation energy", "method": {"name": "r²SCAN+rVV10", "program": "dft"}, "notes": ["A learned potential took the relaxation's first steps, and DFT finished it. No distortion of lower symmetry was looked for, except any that an order of spins or orbitals brings, so the crystal may be unstable against one.", "The hull is built from a list of measured and predicted phases of these elements, in the same method. Most of those were relaxed by a learned potential and then loosely by DFT, which in a few left the potential's cell as it was.", "The formation energy is relative to bcc Rb, diamond Si and Cl₂ molecules.", "Our list of phases has no other structure of this formula, so none was compared.", "The gap of a halide in r²SCAN+rVV10 is typically 25 to 35% too narrow, by our tests."], "structure": {"cell": {"a": 9.732}, "sites": [["Rb", "8c", 0.25, 0.25, 0.25], ["Si", "4a", 0, 0, 0], ["Cl", "24e", 0.2287, 0, 0]], "relaxed_in": "r²SCAN+rVV10", "before_relaxation": {"source": "a calculated one, made by putting other elements into a structure from the Materials Project or the Crystallography Open Database and relaxing it with the learned potential PET-OMat", "space_group": "Fm-3m", "cell": {"a": 10.136}, "sites": [["Rb", "8c", 0.25, 0.25, 0.25], ["Si", "4a", 0, 0, 0], ["Cl", "24e", 0.2211, 0, 0]]}}, "values": {"formation_energy_eV_per_atom": -1.857, "energy_above_hull_meV_per_atom": 0, "cohesive_energy_eV_per_atom": 3.45, "band_gap_eV": 3.53, "gap_is_direct": true, "least_direct_gap_eV": 3.53, "density_g_per_cm3": 2.97, "volume_Å3_per_atom": 25.6, "magnetic_order": "none", "dimensions_of_bonding": 3, "is_polar": false, "nearest_neighbours_Å": {"Si–Cl": 2.23, "Rb–Cl": 3.45}, "neighbours": {"Rb": "12 Cl at 3.45 Å [RbCl₁₂ cuboctahedron]", "Si": "6 Cl at 2.23 Å [SiCl₆ octahedron]", "Cl": "1 Si at 2.23 Å and 4 Rb at 3.45 Å"}, "lowest_mixture_of_other_formulas": [{"formula": "SiCl4", "space_group": "P2_1/c", "share_of_atoms": 0.556, "formation_energy_eV_per_atom": -1.5, "structure_is_from": "the Materials Project"}, {"formula": "RbCl", "space_group": "Pm-3m", "share_of_atoms": 0.444, "formation_energy_eV_per_atom": -2.282, "structure_is_from": "the Materials Project"}], "energy_above_that_mixture_meV_per_atom": -9}, "notes_on_the_results": {"notes": ["The RbCl in the mixture lies 5 meV per atom below its usual form, which is in space group Fm-3m (COD 9009736).", "The relaxed crystal is itself among the listed phases, one built by analogy with a form of Rb₂SnCl₆.", "No moments survive from a start with parallel spins.", "The band gap is direct, at Γ."], "on_the_method": {"known_error": "On compounds with a large volume per atom in our tests, it missed measured formation enthalpies by 0.06 eV per atom and volumes by 1.7% on average. Its competing phases and elements may have used any of our builds. Put on one zero, their energies agreed within 0.13 meV per atom in nine of ten, but about one magnetic run in fifty ended in another state."}}, "run_times": {"relaxation_and_ground_state": ["The learned potential PET-MAD, first guess at the structure, which DFT may not use (9 atoms): 19 s on 4 vCPUs (Intel Xeon).", "r²SCAN+rVV10 single point, 2 runs (9 atoms): 7 s (6×6×6 k-mesh) and 9 s (4×4×4 k-mesh, spin-polarised) on 4 vCPUs (Intel Xeon).", "r²SCAN+rVV10 relaxation (9 atoms, 4×4×4 k-mesh, 5 steps): 9 s on 4 vCPUs (Intel Xeon 6975P-C).", "r²SCAN+rVV10 single point with band energies (9 atoms, 4×4×4 k-mesh, bands at 20 k-points): 10 s on 16 vCPUs (AMD EPYC).", "r²SCAN+rVV10 single point with band energies (9 atoms, 4×4×4 k-mesh, bands at 2 k-points): 3 s on 4 vCPUs (AMD EPYC 9R45).", "Together these used 5.8 vCPU-minutes."]}}